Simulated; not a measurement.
{"formula": "C17H12BrN3O6", "space_group": "P-1", "property": "orbital make-up of the electronic states", "method": {"name": "r²SCAN+rVV10, with Löwdin's projections of the states", "program": "our DFT code", "known_error": "In our tests on 61 crystals, our DFT code and VASP agreed within 0.05 eV on a centre and 1 point on a share nine times in ten, but another choice of orbitals often changes a share by 10 to 60% of itself, and typically moves a centre by 0.1 eV, or by 0.3 for an early metal's d and 0.7 for a metal's p."}, "notes": ["Our DFT code projects the states on free atoms' orbitals, made orthogonal by Löwdin's method, and our own script averages over energy, so counts and shares are approximate.", "A shell's centre is the mean energy of the middle 80% of its filled states, over all its element's atoms, and its marks are the means around their 10% and 90% points. Its count includes its share of the bonds, so a formally empty shell has one too.", "What a shell has below the lowest energy that is counted, as in the 2s bands of N, O and F, is left out, so its count can be short.", "Energies are from the valence-band top, and states are counted down to −12 eV. A shell may have gaps between its marks, so its centre is a mean and needn't be a level. Weight in a distant band can pull a mark far out, and the centre too.", "The shares of the highest filled and the lowest empty state are means over any states that are degenerate with them. Those within 0.3 eV can differ, since a flatter band nearby can outweigh that state.", "The rest of the states lies in shells that aren't named, such as most elements' outer s, or in no orbital, as between the atoms.", "These states are calculated without spin–orbit coupling, which would split Br 4p."], "caution": "The crystal's structure or ground state is in some doubt; see the notes after the results.", "structure": {"cell": {"a": 7.096, "b": 7.68, "c": 14.704, "alpha": 90.74, "beta": 93.64, "gamma": 97.25}, "sites": [["C", "2i", 0.0035, 0.1442, 0.1553], ["C", "2i", 0.0112, 0.3996, 0.2894], ["C", "2i", 0.0567, 0.8965, 0.7589], ["C", "2i", 0.0553, 0.7727, 0.6874], ["C", "2i", 0.0696, 0.3173, 0.139], ["C", "2i", 0.0769, 0.4476, 0.2054], ["C", "2i", 0.105, 0.8206, 0.5931], ["C", "2i", 0.3403, 0.0517, 0.4145], ["C", "2i", 0.3693, 0.2238, 0.4518], ["C", "2i", 0.3733, 0.0205, 0.3252], ["C", "2i", 0.423, 0.5536, 0.8372], ["C", "2i", 0.4319, 0.3619, 0.3984], ["C", "2i", 0.4391, 0.1596, 0.2689], ["C", "2i", 0.4532, 0.7247, 0.8755], ["C", "2i", 0.463, 0.5241, 0.7486], ["C", "2i", 0.4698, 0.3348, 0.3063], ["C", "2i", 0.4777, 0.1374, 0.1765], ["H", "2i", -0.0003, 0.0425, 0.1033], ["H", "2i", 0.0327, 0.7259, 0.5429], ["H", "2i", 0.0683, 0.9506, 0.5773], ["H", "2i", 0.1295, 0.5824, 0.192], ["H", "2i", 0.2583, 0.824, 0.5876], ["H", "2i", 0.2911, 0.9422, 0.456], ["H", "2i", 0.3402, 0.246, 0.5223], ["H", "2i", 0.3505, 0.8881, 0.2973], ["H", "2i", 0.3663, 0.4461, 0.8787], ["H", "2i", 0.4224, 0.7466, 0.9456], ["H", "2i", 0.4392, 0.3925, 0.7191], ["H", "2i", 0.4532, 0.4954, 0.4255], ["O", "2i", 0.0631, 0.1907, 0.7935], ["O", "2i", 0.1177, 0.461, 0.5939], ["O", "2i", 0.1355, 0.2454, 0.9927], ["O", "2i", 0.1511, 0.6584, 0.3592], ["O", "2i", 0.2006, 0.5173, 0.0379], ["O", "2i", 0.2404, 0.1186, 0.6883], ["N", "2i", 0.0155, 0.5426, 0.3571], ["N", "2i", 0.1242, 0.0826, 0.7454], ["N", "2i", 0.1397, 0.3631, 0.0498], ["Br", "2i", 0.4328, 0.9081, 0.122]], "relaxed_in": "r²SCAN+rVV10", "starting_structure": "a measured one from the Crystallography Open Database"}, "values": {"filled_shells": {"C 2p": {"electrons_per_atom": 2.7, "centre_eV": -4.95, "lower_mark_eV": -9.2, "upper_mark_eV": -1.4}, "H 1s": {"electrons_per_atom": 0.6, "centre_eV": -5.61, "lower_mark_eV": -9.1, "upper_mark_eV": -3.0}, "O 2p": {"electrons_per_atom": 4.3, "centre_eV": -4.12, "lower_mark_eV": -8.9, "upper_mark_eV": -1.8}, "N 2p": {"electrons_per_atom": 1.8, "centre_eV": -8.43, "lower_mark_eV": -9.2, "upper_mark_eV": -7.1}, "Br 4p": {"electrons_per_atom": 5.0, "centre_eV": -2.35, "lower_mark_eV": -5.5, "upper_mark_eV": -1.1}}, "shares_within_0.3_eV_of_the_valence_band_top_percent": {"C 2p": 86, "Br 4p": 12, "O 2p": 1, "the rest": 1}, "shares_within_0.3_eV_of_the_conduction_band_bottom_percent": {"O 2p": 39, "C 2p": 34, "N 2p": 23, "H 1s": 1, "the rest": 3}, "shares_of_the_highest_filled_state_percent": {"C 2p": 85, "Br 4p": 12, "O 2p": 2, "the rest": 1}, "shares_of_the_lowest_empty_state_percent": {"O 2p": 39, "C 2p": 34, "N 2p": 22, "H 1s": 1, "the rest": 3}}, "ground_state": {"method": "r²SCAN+rVV10", "program": "our DFT code", "energy_above_hull_meV_per_atom": 497, "magnetic_order": "none"}, "notes_on_the_results": {"notes": ["The remaining notes are on the crystal's structure and ground state.", "In our tests on crystals of molecules, so narrow a gap in r²SCAN+rVV10 was typically 25 to 40% narrower than HSE06's, which may itself be too narrow."]}, "run_times": {"this_property": ["Our DFT code, r²SCAN+rVV10 single point with density of states (78 atoms, 48 k-points, 256-point k-mesh for the density of states): 5.8 min on 16 vCPUs (Intel Xeon)."]}}